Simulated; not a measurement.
{"formula": "Ba2PaO3N", "space_group": "Immm", "property": "band gap", "method": {"name": "HSE06, without phonons or spin–orbit coupling, but for the values that name the coupling", "program": "dft", "known_error": "In our three tests on gaps that end in an empty f level, HSE06 without spin–orbit coupling lay 0 to 1.1 eV above the measured optical gap."}, "notes": ["The change that spin–orbit coupling makes to the gap is from HSE06 made self-consistent with it.", "Coordinates of k are in the reciprocal axes of the conventional cell.", "The remaining notes are on the crystal's structure and ground state.", "Few compounds of Pa have been made, so a missing competing phase is likelier than usual."], "structure": {"cell": {"a": 4.38, "b": 4.467, "c": 13.599}, "sites": [["Ba", "4i", 0, 0, 0.3526], ["Pa", "2a", 0, 0, 0], ["O", "2d", 0.5, 0, 0.5], ["O", "4i", 0, 0, 0.1635], ["N", "2b", 0, 0.5, 0.5]], "relaxed_in": "r²SCAN", "starting_structure": "a calculated one from the Alexandria database"}, "values": {"band_gap_eV": 2.94, "gap_type": "direct", "valence_top_at": "zone-boundary point k = (0, 0, 1)", "conduction_bottom_at": "zone-boundary point k = (0, 0, 1)", "least_direct_gap_eV": 2.94, "band_gap_with_spin_orbit_eV": 2.75, "least_direct_gap_with_spin_orbit_eV": 2.75}, "ground_state": {"method": "r²SCAN", "program": "dft", "energy_above_hull_meV_per_atom": 0, "band_gap_eV": 2.0, "band_gap_with_spin_orbit_eV": 1.82, "magnetic_order": "none"}, "run_times": {"this_property": ["HSE06 single point with band energies (7 atoms, 64 k-points, bands at 3 k-points): 28 s on 16 vCPUs (Intel Xeon).", "HSE06 single point (7 atoms, 32 k-points): 21 s on 16 vCPUs (Intel Xeon).", "HSE06+SOC single point (7 atoms, 32 k-points): 85 s on 16 vCPUs (Intel Xeon).", "Together these used 36 vCPU-minutes."]}}